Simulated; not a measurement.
{"formula": "NbV4Ga", "space_group": "Cmmm", "property": "magnetic ground state among collinear orders", "method": {"name": "r²SCAN", "program": "dft", "known_error": "On metals of V to Ni other than oxides and halides in our tests, it told rightly whether a magnet has a net moment or is an antiferromagnet in 82 of 96, made strong magnets' net moments 14% too large on average, and gave moments to 13 of 22 that have no magnetic order. Its competing phases and elements may have used any of our builds. Put on one zero, their energies agreed within 0.13 meV per atom in nine of ten, but about one magnetic run in fifty ended in another state."}, "notes": ["The moments are spins alone, and a site's is that within a sphere whose radius is about 0.4 of its atom's shortest bond.", "A label such as V1 counts that element's sites, in the structure's order.", "Plain r²SCAN's moments in the antiferromagnetic metals that we tested were about right where the measured ones are large, but 1 to 2 μB too high where those are about 2 μB or less. Plain r²SCAN also gives moments, small or large, to many metals that have no magnetic order."], "caution": "Some of these results are doubtful; see the notes after them.", "structure": {"cell": {"a": 4.366, "b": 9.308, "c": 4.322}, "sites": [["Nb", "2a", 0, 0, 0], ["V", "4i", 0, 0.3232, 0], ["V", "4j", 0, 0.1726, 0.5], ["Ga", "2c", 0.5, 0, 0.5]], "relaxed_in": "r²SCAN", "starting_structure": "a calculated one from the Alexandria database"}, "values": {"magnetic_order": "antiferromagnetic", "kind_of_order_is_decided_in_this_method": false, "net_moment_μB_per_formula_unit": 0.0, "site_moments_μB": {"V1": [1.05, -1.05], "V2": [1.2, -1.2]}, "list_of_orders": [{"order": "spins opposed in half of the V2–V2 pairs at 2.53 Å, all of the V1–V2 pairs at 2.53 Å, half of the V1–V1 pairs at 2.55 Å and all at 3.28 Å (0.7 μB on V)", "energy_meV_per_magnetic_atom": -2.8}, {"order": "spins opposed in none of the V2–V2 pairs at 2.53 Å, half of the V1–V2 pairs at 2.53 Å, all of the V1–V1 pairs at 2.55 Å and all at 3.28 Å (0.4 to 1.1 μB on V)", "energy_meV_per_magnetic_atom": -2.1}, {"order": "the ground state's order (spins opposed in none of the V2–V2 pairs at 2.53 Å, all of the V1–V2 pairs at 2.53 Å, none of the V1–V1 pairs at 2.55 Å and all at 3.28 Å)", "energy_meV_per_magnetic_atom": -0.5}, {"order": "spins opposed in none of the V2–V2 pairs at 2.53 Å, all of the V1–V2 pairs at 2.53 Å, none of the V1–V1 pairs at 2.55 Å and none at 3.28 Å (0.5 μB on V)", "energy_meV_per_magnetic_atom": 0}, {"order": "spins opposed in all of the V2–V2 pairs at 2.53 Å, half of the V1–V2 pairs at 2.53 Å, all of the V1–V1 pairs at 2.55 Å and all at 3.28 Å (0.7 μB on V)", "energy_meV_per_magnetic_atom": 4.2}]}, "ground_state": {"method": "r²SCAN", "program": "dft", "energy_above_hull_meV_per_atom": 95}, "notes_on_the_results": {"notes": ["By their coarse meshes of k-points, the list's energies can be several meV off.", "The magnetic order is undecided, since the lowest states are too close to rank with confidence. One of them has a net moment of 0.9 μB per formula unit, and the values are for another. Spins are opposed in all of the V1–V2 pairs at 2.58 Å and in none of the V2–V2 pairs at 2.62 Å.", "This is the lowest state found from 26 collinear starts. The list's distances and energies, per V, are from rougher runs with fewer k-points, on the structure relaxed from parallel spins. With the two compared states relaxed and with the full k-points, this state lies 8.9 meV per V below the state that parallel spins led to. The order that is lowest in the list ends 3.7 meV per V above this one. Some spins of a parallel start turned over by themselves, so there is no relaxed parallel state to compare with. The list leaves out further states, from +1.4 up."]}}